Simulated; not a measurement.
{"formula": "SrLaAsSe", "space_group": "R3m", "property": "point defect", "of": {"defect": "Se on As's site"}, "method": {"name": "HSE06 supercell at one k-point, with the atoms held where r²SCAN+rVV10 left them after a search in PBEsol, and corrected for its size", "program": "VASP 6.6.1, with our DFT code for the band gap and the permittivities, and pydefect 0.10.1 for the correction"}, "notes": ["Charges from +1 to −1 were calculated, in a supercell of 48 atoms whose images lie 11.7 Å apart. There, at one mean-value k-point, away from Γ, VASP relaxed ten defect structures with PBEsol, and then, with r²SCAN+rVV10, the best at each charge that the defect held. A relaxation stops, often at its first step in the second functional, once it is predicted to gain under 4 meV more in the first or 8 meV in the second, and that gain is counted. One that runs out of steps may have up to 50 meV left. The size correction (after Kumagai and Oba) uses a static permittivity of 14.8 to 19.6 by axis.", "Only the nearest neighbours are listed, so longer bonds may be left out.", "A shallow level's depth isn't the hybrid's own, since the model takes its mass and permittivity from the study in r²SCAN.", "The remaining notes are on the crystal's structure and ground state.", "The gap in r²SCAN+rVV10 is typically 20 to 30% too narrow, by our tests."], "caution": "Some of these results are doubtful; see the notes after them.", "values": {"host_band_gap_eV": 1.36, "stable_charges": [1, 0], "transition_levels": [{"charges": "+1/0", "above_valence_band_eV": 1.35, "below_conduction_band_eV": 0.02, "kind": "shallow donor"}]}, "structure": {"cell": {"a": 4.402, "c": 21.583}, "sites": [["Sr", "3a", 0, 0, 0], ["La", "3a", 0, 0, 0.4933], ["As", "3a", 0, 0, 0.753], ["Se", "3a", 0, 0, 0.2456]], "relaxed_in": "r²SCAN+rVV10", "starting_structure": "a calculated one from the Alexandria database"}, "ground_state": {"method": "r²SCAN+rVV10", "program": "our DFT code", "energy_above_hull_meV_per_atom": 65, "magnetic_order": "none"}, "notes_on_the_results": {"notes": ["VASP then ran HSE06 on two of the defect's structures and on the perfect cell, with the atoms held. Those are the states that were stable in r²SCAN or might become so, and the hybrid hasn't tested any other charge. The valence-band top is the perfect cell's highest level, moved by r²SCAN's step from its k-point to the true top, and the gap of 1.4 eV is HSE06's by our DFT code.", "As the Fermi level rises through the gap, the defect's charge goes from +1 to 0. (+1/0) is shallow: no deeper state of its electron was found, and a hydrogen-like model with a calculated band mass of 0.36 free-electron masses binds it by roughly 0.016 eV. No negative state was found to be stable in the gap.", "Counting from the valence-band top, the study from r²SCAN+rVV10's energies, in the same gap, has (+1/0) shallow, about 0.016 eV from the conduction-band bottom by a hydrogen-like model.", "At a charge of +1, it has 3 La at 3.09 Å and 3 Sr at 3.18 Å, where As had 3 La at 3.00 Å and 3 Sr at 3.15 Å.", "In HSE06 some of the charge is in a band at a charge of 0, so that state is left out.", "Much of the conduction-band bottom lies on La, whose 4f levels r²SCAN+rVV10 misplaces, so the defect's levels are less sure than usual. At a charge of −1 the extra electrons spread widely from each of the search's usual starting structures that settled in PBEsol, whose conduction band lies too low. So four distorted starting structures were relaxed again at a k-point where that band lies 0.27 eV higher. None gave a settled structure with those electrons localised in the gap. A DX centre isn't ruled out.", "These further numbers aren't settled. A state at a charge of 0 isn't counted, since some of the charge is in a band. If it is counted, then by HSE06's own states, at +1 and 0, (+1/0) lies 0.29 eV inside the conduction band. The energy of so spread an electron depends on the cell. At its one k-point, the perfect crystal's lowest empty level lies 0.52 eV above the conduction-band bottom, and the electron gains up to 0.09 eV by exchange with itself."], "on_the_method": {"known_error": "This sort of defect wasn't checked systematically, but donors' levels deeper than 0.1 eV were 0.3 eV from measured ones on average, and anion vacancies' 0.5 eV."}}, "run_times": {"this_property": ["Our DFT code, r²SCAN single point, 2 runs (4 atoms): 5 s (108 k-points) and 9 s (338 k-points) on 4 vCPUs (AMD EPYC).", "Our DFT code, r²SCAN single point with band energies, 3 runs (4 atoms): from 5 s (108 k-points, bands at 8 k-points) to 11 s (108 k-points, bands at 69 k-points) on 4 vCPUs (AMD EPYC), summing to 24 s.", "Our DFT code, HSE06 single point (4 atoms, 108 k-points): 16 s on 16 vCPUs (AMD EPYC).", "Our DFT code, r²SCAN DFPT Γ-point phonons, permittivity and Born charges with their ground state (4 atoms, 196 k-points, further k-points of its own for the field's response): 23 s on 16 vCPUs (AMD EPYC).", "pydefect, finite-size charge corrections, 10 runs: 2 to 3 s each on 4 vCPUs (AMD EPYC), summing to 28 s.", "Its runs, timed or not, include those on the perfect crystal, and the semilocal search for the defect's structures."]}}